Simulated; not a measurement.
{"formula": "CuSe", "space_group": "P6_3/mmc", "property": "relaxed structure and ground state", "method": {"name": "PBEsol", "program": "dft", "in_general": "The crystal is relaxed with density functional theory in a plane-wave PAW code, using PBEsol, a GGA functional, with spin. DFT starts from a learned potential's guess (PET-MAD or PET-OMat) where that lies near the starting structure, and from the starting structure too where the guess goes far. A few collinear magnetic orders are tried wherever a moment survives, and the relaxation keeps the starting symmetry unless such an order lowers it. All this is at 0 K, for perfectly ordered crystals, without zero-point energy, spin–orbit coupling, a Hubbard U or long-range dispersion forces."}, "values": {"volume_Å3_per_atom": 19.38, "density_g_per_cm3": 6.11, "formation_energy_eV_per_atom": -0.098, "band_gap_eV": 0.0, "magnetic_order": "none"}, "structure": {"cell": {"a": 3.954, "c": 17.175}, "sites": [["Cu", "2c", "1/3", "2/3", 0.25], ["Cu", "4f", "1/3", "2/3", 0.6083], ["Se", "2d", "1/3", "2/3", 0.75], ["Se", "4e", 0, 0, 0.0702]], "relaxed_in": "PBEsol", "starting_structure": "a calculated one from the Materials Project", "before_relaxation": {"space_group": "P6_3/mmc", "cell": {"a": 4.021, "c": 17.485}, "sites": [["Cu", "2c", "1/3", "2/3", 0.25], ["Cu", "4f", "1/3", "2/3", 0.6077], ["Se", "2d", "1/3", "2/3", 0.75], ["Se", "4e", 0, 0, 0.0695]]}}, "notes_on_the_results": {"notes": ["Relaxed CuSe: space group P6_3/mmc, 12 atoms in the primitive cell, 19.38 Å³ per atom, 6.11 g/cm³", "Neighbours: Cu1 has 3 Se at 2.28 Å [CuSe₃ trigonal plane]. Cu2 has 4 Se (3 at 2.37 and 1 at 2.43 Å) [CuSe₄ tetrahedron, angles 106 to 113°]. Se1 has 5 Cu (3 at 2.28 and 2 at 2.43 Å). Se2 has 3 Cu at 2.37 Å and 1 Se at 2.41 Å. The shortest Cu–Cu distance is 3.34 Å.", "Formation energy: −0.098 eV per atom, from fcc Cu (space group Fm-3m) and trigonal Se (space group P3_121).", "Magnetism: no moments. No lower state came from starting with parallel spins.", "Band gap (PBEsol): none, so it is a metal. Its electrons could fill whole bands, but these overlap the next by at least 1.58 eV. The density of states at the Fermi level, averaged over about 0.1 eV, is 0.29 per eV per atom."]}, "run_times": {"this_calculation": ["PBEsol single point, 5 runs (12 atoms): from 5 s (162 k-points, light settings) to 10 s (507 k-points) on 4 vCPUs (AMD EPYC), summing to 40 s.", "PBEsol relaxation (12 atoms, 300 k-points, 6 steps): 13 s on 4 vCPUs (AMD EPYC).", "PBEsol relaxation (12 atoms, 507 k-points, 4 steps): 7 s on 16 vCPUs (AMD EPYC).", "PBEsol single point with band energies (12 atoms, 300 k-points, bands at 114 k-points): 15 s on 4 vCPUs (AMD EPYC).", "Together these used 6.4 vCPU-minutes."]}}